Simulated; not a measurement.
{"material": "amorphous Nb₅₅Si₄₅ oxide", "nominal_atomic_percent": {"Nb": 16.79, "O": 69.47, "Si": 13.74}, "how_its_cells_were_made": "The learned potential PET-MAD-S 1.6 cooled 6 melts of about 99 atoms (starting temperature 4000 to 4300 K) at 87 to 94 K/ps, with its pressure corrected to DFT's, to 45% of their starting temperature, and then to 300 K in a few ps. VASP, in r²SCAN+rVV10 without spin, then relaxed each glass's atoms and volume at 0 K. Springs kept the hot anions from pairing. So fast a quench leaves more disorder than a real glass has, and the composition may really crystallise or unmix.", "cell": "Number 3 of 6. One cell's values scatter about the glass's.", "atoms_in_the_cell": {"Nb": 16, "O": 68, "Si": 14}, "structure": {"method": "A learned potential's quench, last relaxed in r²SCAN+rVV10 by our DFT code.", "cubic_cell_side_angstrom": 11.779, "positions_angstrom": {"Nb": [[8.39, 7.01, 3.84], [8.86, 7.41, 9.81], [10.67, 9.05, 2.85], [6.02, 10.61, 1.69], [9.28, 0.03, 6.65], [9.18, 2.99, 8.85], [10.45, 4.44, 5.92], [8.7, 0.42, 3.29], [8.22, 3.83, 3.82], [5.92, 4.24, 2.19], [1.93, 10.83, 4.36], [4.12, 1.86, 0.4], [4.8, 7.52, 3.31], [11.6, 5.01, 9.61], [6.58, 7.33, 6.71], [10.33, 8.14, 6.46]], "O": [[9.23, 2.23, 3.58], [10.09, 7.77, 11.21], [10.24, 7.95, 4.44], [5.64, 5.3, 9.57], [10.63, 4.01, 7.74], [6.42, 3.81, 4.18], [7.22, 7.47, 8.35], [5.53, 7.36, 11.23], [3.23, 8.39, 10.81], [6.92, 0.16, 2.84], [7.63, 10.2, 0.85], [7.87, 11.49, 7.97], [2.8, 7.64, 7.24], [6.47, 7.35, 4.39], [0.39, 8.38, 6.8], [5.35, 3.29, 8.01], [9.5, 11.11, 10.99], [2.84, 9.96, 5.83], [3.14, 1.99, 8.54], [3.99, 7.76, 1.58], [4.38, 3.1, 1.75], [8.77, 3.6, 5.76], [10.8, 10.08, 1.25], [7.99, 9.04, 10.28], [4.79, 2.43, 10.53], [3.53, 7.77, 4.66], [0.99, 1.87, 7.15], [7.44, 3.24, 1.98], [5.13, 8.59, 6.57], [5.0, 9.79, 0.31], [0.07, 5.83, 11.34], [9.54, 5.32, 4.2], [1.87, 10.68, 10.99], [9.48, 0.57, 1.54], [8.7, 8.21, 2.54], [0.82, 8.35, 11.62], [7.72, 1.9, 9.52], [11.76, 3.22, 5.19], [5.49, 0.76, 8.61], [4.88, 5.71, 3.03], [1.37, 8.93, 9.09], [7.78, 6.17, 10.77], [10.84, 0.74, 5.69], [9.72, 8.12, 8.21], [5.98, 5.57, 6.91], [3.1, 10.92, 3.1], [1.43, 0.86, 4.75], [11.24, 7.47, 1.81], [8.35, 7.42, 5.91], [11.7, 0.49, 0.14], [7.61, 5.59, 2.77], [1.13, 3.6, 9.24], [1.0, 0.97, 9.59], [9.86, 10.04, 6.39], [0.86, 6.36, 8.62], [2.37, 1.34, 0.06], [5.03, 0.46, 1.01], [9.62, 10.58, 3.53], [10.8, 6.21, 6.32], [5.67, 9.3, 2.91], [10.01, 5.9, 9.33], [5.89, 4.99, 0.44], [8.17, 0.4, 5.27], [0.52, 9.73, 3.68], [9.77, 1.48, 7.93], [10.32, 3.43, 10.21], [6.91, 11.41, 10.46], [7.82, 4.31, 8.35]], "Si": [[10.37, 11.47, 0.53], [7.02, 0.5, 9.1], [1.34, 7.76, 7.97], [3.56, 8.53, 6.13], [4.68, 2.13, 8.89], [1.8, 9.11, 10.62], [1.53, 2.16, 8.62], [4.41, 8.31, 0.1], [1.27, 0.39, 11.06], [8.03, 10.42, 11.06], [11.44, 7.31, 0.2], [6.24, 4.61, 8.23], [6.2, 5.94, 10.94], [0.36, 1.69, 5.68]]}}, "density": {"method": "The volume that VASP's r²SCAN+rVV10 gave after the learned potential's quench.", "known_error": "It was 4% from the measured density (root mean square) in 45 oxide glasses and dense films.", "caution": "Some of these results are doubtful; see the notes after them.", "g_per_cm3": 3.02, "notes_on_the_results": {"caution": ["In this cell, 9.3% of the volume lies over 2.2 Å from any atom, where another cell of this glass has 1%. Such holes can put the density, the conductivity and the dielectric constants far under a dense film's."]}}, "thermal_conductivity": {"method": "Calculated by the harmonic theory of Allen and Feldman, in r²SCAN+rVV10 without spin, by our plane-wave PAW DFT code. That relaxed the cell's atoms again at its volume, to 0.003 eV/Å, and found its force constants by perturbation theory, at 500 eV and Γ. They were interpolated to 4×4×4 wavevectors, with the long-ranged forces of the Born charges. A mode's diffusivity sums its couplings to the others by the heat flux, and we gave that sum's delta function a Gaussian's standard deviation of 1.3 meV, which is four spacings of the lower half of the modes. The modes have Bose–Einstein statistics, and the structure is frozen at every temperature. Anharmonicity, the long free paths of sound waves, any electrons' heat and a film's interfaces are left out.", "known_error": "It usually reads low, and it failed its check on films. For about 55 bulk oxide glasses at room temperature, it gave a median 0.8 of the measured value, and 0.65 to 1.1 for eight in ten. About a quarter of those were measured as diffusivities, which we multiplied by our own heat capacities. For 19 oxide and nitride films the median was 0.8 too, but that range was 0.5 to 1.6, and it predicted the changes between one laboratory's films no better than assuming none. In–Zn and In–Ga–Zn oxides read 0.45 to 0.75, and no oxide of Hf or Zr could be checked. Other temperatures are nearly unchecked, and the cold values can be much lower still, as Si₃N₄'s was at 100 K.", "at_300_k_w_per_m_k": 0.666, "along_x_y_and_z_at_300_k_w_per_m_k": [0.644, 0.748, 0.605], "by_temperature_w_per_m_k": {"100 K": 0.36, "150 K": 0.479, "200 K": 0.561, "250 K": 0.621, "300 K": 0.666, "400 K": 0.728, "500 K": 0.767, "600 K": 0.792}}, "dielectric_response": {"method": "Perturbation theory in r²SCAN+rVV10 by our DFT code, on a shifted 2×2×2 mesh, with the ions' part from the harmonic modes at Γ. One soft mode can dominate that part in a cell.", "known_error": "These weren't themselves checked against measurements. In 356 oxide cells both constants were a median 2% above those of a method in VASP, whose static constant erred by about 25% against measured oxides. That one was 1.6 to 1.8 times too high for five of nine films with much La or Zr, and only 0.4 to 0.6 of the four highest measured constants, those of Nb₂O₅, SrTa₂O₆, LaLuO₃ and a bismuth borate.", "electronic_dielectric_constant": 3.01, "static_dielectric_constant": 9.37, "mean_born_charges_e": {"Nb": 5.4, "O": -2.05, "Si": 3.78}}, "run_times": ["r²SCAN+rVV10 relaxation, perturbation theory with a field and Allen–Feldman sums in our DFT code (98 atoms): 524 s on 16 vCPUs (AMD EPYC)."]}